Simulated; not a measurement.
{"formula": "Y2(CN2)3", "space_group": "C2/m", "property": "electronic permittivity and Born charges", "method": {"name": "HSE06 perturbation theory, with the ions held, on the structure from r²SCAN", "program": "dft", "known_error": "In our tests of HSE06 on 19 crystals without moments, the electronic permittivity was typically 2% from the measured one, and at worst 35% too low."}, "notes": ["The indices and the reflectance, at normal incidence, hold well below the gap and above the vibrations, and the polarisability is by Clausius and Mossotti's relation. A single permittivity is a mean over directions, and the single index and the reflectance follow from the mean electronic permittivity. The principal indices are listed lowest first, and the birefringence is their spread.", "Tensors have x along a and y in the plane of a and b, and a Born tensor is that of the atom at its site's listed position, with a row for each direction of the field. An element's sites are numbered in the structure's order.", "The structure's stability wasn't tested in HSE06.", "The remaining notes are on the crystal's structure and ground state.", "The gap in r²SCAN is typically 20 to 30% too narrow, by our tests."], "values": {"electronic_permittivity": 4.02, "refractive_index": 2.01, "principal_refractive_indices": [1.751, 1.802, 2.398], "birefringence": 0.648, "reflectance_below_the_gap": 0.112, "electronic_polarisability_Å3_per_formula_unit": 16.8, "electronic_permittivity_tensor": [[3.26, 0, 0.18], [0, 3.06, 0], [0.18, 0, 5.74]], "born_charges_e": [{"site": "Y", "mean": 4.15, "tensor": [[3.7, 0, 0.2], [0, 3.55, 0], [0.08, 0, 5.19]]}, {"site": "C1", "mean": 1.88, "tensor": [[0.07, 0, -0.02], [0, 0.34, 0], [0.17, 0, 5.24]]}, {"site": "C2", "mean": 1.78, "tensor": [[0.36, 0, 0.43], [0, 0.07, 0], [0.43, 0, 4.9]]}, {"site": "N1", "mean": -2.37, "tensor": [[-1.74, 0, -0.16], [0, -0.79, 0], [-0.26, 0, -4.56]]}, {"site": "N2", "mean": -2.41, "tensor": [[-1.55, 0, -0.21], [0, -1.53, 0], [-0.19, 0, -4.14]]}, {"site": "N3", "mean": -2.09, "tensor": [[-0.8, 0, -0.26], [0, -1.46, 0], [-0.14, 0, -4.01]]}]}, "structure": {"cell": {"a": 14.299, "b": 3.779, "c": 5.219, "beta": 95.94}, "sites": [["Y", "4i", 0.1342, 0, 0.5704], ["C", "2a", 0, 0, 0], ["C", "4i", 0.3284, 0, 0.9057], ["N", "4i", 0.0119, 0, 0.2354], ["N", "4i", 0.31, 0, 0.6682], ["N", "4i", 0.3434, 0, 0.1376]], "relaxed_in": "r²SCAN", "starting_structure": "a calculated one from the Materials Cloud three-dimensional crystals database, as copied in the data set Massive Atomic Diversity"}, "ground_state": {"method": "r²SCAN", "program": "dft", "energy_above_hull_meV_per_atom": 0, "magnetic_order": "none"}, "run_times": {"this_property": ["HSE06 single point (11 atoms, 36 k-points): 25 s on 16 vCPUs (Intel Xeon).", "HSE06 DFPT permittivity and Born charges with their ground state (11 atoms, 36 k-points, 48-point k-mesh for the field's response in a reduced basis, 4×4×4 k-mesh for the exact exchange in that response): 23 min on 32 vCPUs (AMD EPYC).", "Together these used 12 vCPU-hours."]}}